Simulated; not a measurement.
{"formula": "MnC4N6", "space_group": "P4_2/mnm", "property": "orbital make-up of the electronic states", "method": {"name": "r²SCAN, with Löwdin's projections of the states", "program": "our DFT code", "known_error": "In our tests on 61 crystals, our DFT code and VASP agreed within 0.05 eV on a centre and 1 point on a share nine times in ten, but another choice of orbitals often changes a share by 10 to 60% of itself, and typically moves a centre by 0.1 eV, or by 0.3 for an early metal's d and 0.7 for a metal's p."}, "notes": ["Our DFT code projects the states on free atoms' orbitals, made orthogonal by Löwdin's method, and our own script averages over energy, so counts and shares are approximate.", "A shell's centre is the mean energy of the middle 80% of its filled states, over all its element's atoms, and its marks are the means around their 10% and 90% points. Its count includes its share of the bonds, so a formally empty shell has one too.", "What a shell has below the lowest energy that is counted, as in the 2s bands of N, O and F, is left out, so its count can be short.", "Energies are from the valence-band top, and states are counted down to −12 eV. A shell may have gaps between its marks, so its centre is a mean and needn't be a level. Weight in a distant band can pull a mark far out, and the centre too.", "The shares of the highest filled and the lowest empty state are means over any states that are degenerate with them. Those within 0.3 eV can differ, since a flatter band nearby can outweigh that state.", "The rest of the states lies in shells that aren't named, such as most elements' outer s, or in no orbital, as between the atoms. Most metals' empty p shells aren't projected on, so their neighbours' counts and shares take in part of that weight.", "The remaining notes are on the crystal's structure and ground state.", "r²SCAN can choose the wrong magnetic order, or give one to a crystal that really has none."], "caution": "The crystal's structure or ground state is in some doubt; see the notes after the results.", "values": {"filled_shells": {"Mn 3d": {"electrons_per_atom": 5.2, "centre_eV": -1.9, "lower_mark_eV": -5.4, "upper_mark_eV": -0.2}, "C 2p": {"electrons_per_atom": 1.8, "centre_eV": -5.19, "lower_mark_eV": -7.2, "upper_mark_eV": -3.2}, "N 2p": {"electrons_per_atom": 3.5, "centre_eV": -4.55, "lower_mark_eV": -7.1, "upper_mark_eV": -1.5}}, "shares_within_0.3_eV_of_the_valence_band_top_percent": {"Mn 3d": 70, "N 2p": 13, "C 2p": 2, "the rest": 16}, "shares_within_0.3_eV_of_the_conduction_band_bottom_percent": {"Mn 3d": 61, "C 2p": 23, "N 2p": 11, "the rest": 6}, "shares_of_the_highest_filled_state_percent": {"Mn 3d": 69, "N 2p": 14, "C 2p": 2, "the rest": 15}, "shares_of_the_lowest_empty_state_percent": {"Mn 3d": 55, "C 2p": 27, "N 2p": 10, "the rest": 7}}, "structure": {"cell": {"a": 6.953, "c": 7.541}, "sites": [["Mn", "2a", 0, 0, 0], ["C", "8j", 0.302, 0.302, 0.1504], ["N", "4f", 0.2372, 0.2372, 0], ["N", "8j", 0.3494, 0.3494, 0.2918]], "relaxed_in": "r²SCAN", "starting_structure": "a calculated one from the Materials Cloud three-dimensional crystals database, as copied in the data set Massive Atomic Diversity"}, "ground_state": {"method": "r²SCAN", "program": "our DFT code", "energy_above_hull_meV_per_atom": 301, "magnetic_order": "antiferromagnetic"}, "notes_on_the_results": {"notes": ["The remaining notes are on the crystal's structure and ground state.", "Without a U, the gap in r²SCAN of a compound with moments on an open d shell can be several times too narrow."]}, "run_times": {"this_property": ["Our DFT code, r²SCAN single point with density of states (22 atoms, 4×4×4 k-mesh, 8×8×8 k-mesh for the density of states, spin-polarised): 55 s on 16 vCPUs (AMD EPYC)."]}}